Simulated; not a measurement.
{"formula": "Mo2SbSe2", "space_group": "P2_1/m", "property": "band gap", "method": {"name": "HSE06, without phonons or spin–orbit coupling, but for the values that name the coupling", "program": "dft", "known_error": "In our tests HSE06 closed several narrow gaps, of up to 0.3 eV, and an optical one of 0.75 eV. A zero can also be false where the real crystal has a lower symmetry."}, "notes": ["The calculation keeps the crystal's symmetry, so it could miss a gap that needs orbitals or charges to order, or atoms to pair."], "values": {"band_gap_eV": 0.0, "band_gap_with_spin_orbit_eV": 0.0}, "structure": {"cell": {"a": 6.68, "b": 3.281, "c": 9.523, "beta": 103.53}, "sites": [["Mo", "2e", 0.1009, 0.25, 0.1142], ["Mo", "2e", 0.3352, 0.25, 0.5162], ["Sb", "2e", 0.9914, 0.25, 0.6567], ["Se", "2e", 0.4901, 0.25, 0.3005], ["Se", "2e", 0.7272, 0.25, 0.0147]], "relaxed_in": "r²SCAN", "starting_structure": "a calculated one from the Alexandria database"}, "ground_state": {"method": "r²SCAN", "program": "dft", "energy_above_hull_meV_per_atom": 46, "band_gap_eV": 0.0, "band_gap_with_spin_orbit_eV": 0.0, "magnetic_order": "none"}, "notes_on_the_results": {"notes": ["When HSE06 is made self-consistent with spin–orbit coupling, there is still no gap."]}, "run_times": {"this_property": ["HSE06 single point with band energies (10 atoms, 72 k-points, bands at 8 k-points): 31 s on 16 vCPUs (AMD EPYC).", "HSE06 single point (10 atoms, 72 k-points): 23 s on 16 vCPUs (AMD EPYC).", "r²SCAN+SOC single point with band energies (10 atoms, 140 k-points, with a search for the band edges over many further k-points): 53 s on 16 vCPUs (AMD EPYC).", "HSE06+SOC single point with band energies (10 atoms, 72 k-points, bands at 3 k-points): 2.7 min on 32 vCPUs (AMD EPYC).", "Together these used 1.9 vCPU-hours."]}}